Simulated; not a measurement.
{"formula": "C6H4N4S", "space_group": "Pbcn", "property": "effective masses", "method": {"name": "r²SCAN+rVV10 without spin–orbit coupling or phonons, as the bare bands' conductivity masses, averaged over each edge's carriers at 300 K", "program": "The DFT code and BoltzTraP2 26.3.1"}, "notes": ["A carrier's mass is the harmonic mean over directions.", "The distance to the next band is the least at one k-point, among the states within 0.1 eV of the edge.", "Coordinates of k are in the reciprocal axes of the conventional cell.", "The remaining notes are on the crystal's structure and ground state.", "In a crystal of molecules, the gap in r²SCAN+rVV10 was typically 35 to 45% narrower than by G₀W₀ in our tests."], "caution": "Some of these results are doubtful; see the notes after them.", "structure": {"cell": {"a": 3.817, "b": 13.529, "c": 12.677}, "sites": [["C", "8d", 0.0829, 0.0691, 0.1981], ["C", "8d", 0.1496, 0.1637, 0.1616], ["C", "8d", 0.1758, 0.0145, 0.6404], ["H", "8d", 0.0742, 0.3587, 0.5251], ["H", "8d", 0.1234, 0.2369, 0.5623], ["N", "8d", 0.2001, 0.3081, 0.5707], ["N", "8d", 0.2449, 0.417, 0.0903], ["S", "4c", 0, 0.2532, 0.25]], "relaxed_in": "r²SCAN+rVV10", "starting_structure": "a measured one from the Crystallography Open Database"}, "values": {"electron_mass_mₑ": 2.9, "electron_masses_by_direction_mₑ": {"along a": 2.1, "along c": 3.2, "along b": 3.9}, "electron_density_of_states_mass_mₑ": 4.2, "effective_density_of_conduction_states_at_300_K_per_cm3": 2.2e+20, "conduction_bottom_at": "zone-boundary point k = (0.5, 0.5, 0)", "distance_to_the_next_conduction_band_eV": 0.0, "hole_mass_mₑ": 3.5, "hole_masses_by_direction_mₑ": {"along c": 1.8, "along a": 3.8, "along b": 37}, "hole_density_of_states_mass_mₑ": 5.8, "effective_density_of_valence_states_at_300_K_per_cm3": 3.5e+20, "valence_top_at": "near k = (0.45, 0, 0)", "distance_to_the_next_valence_band_eV": 0.0}, "ground_state": {"method": "r²SCAN+rVV10", "program": "dft", "energy_above_hull_meV_per_atom": 251, "magnetic_order": "none"}, "notes_on_the_results": {"notes": ["Two bands meet at the conduction bottom, to within 5 meV.", "The valence band comes within 0.02 eV of its top at the zone-boundary point k = (0.5, 0.5, 0) too."], "on_the_method": {"known_error": "We have no test on crystals of molecules or on bands as narrow as its holes', whose masses depend strongly on the functional, and whose real carriers often hop as small polarons."}}, "run_times": {"this_property": ["r²SCAN+rVV10 single point with band energies, 7 runs (60 atoms, 20 k-points): from 5 s (bands at 1 k-point) to 1.9 min (bands at 320 k-points) on 16 vCPUs, summing to 5.6 min.", "BoltzTraP2, band interpolation and Boltzmann transport (60 atoms, 11 bands, 471 irreducible k-points): 13 s on 4 vCPUs (AMD EPYC).", "Together these used 90 vCPU-minutes."]}}